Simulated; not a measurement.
{"film": "amorphous Zr₂Al₂O₇", "guest": "Na", "method": "Plane-wave PAW DFT in our DFT code, at Γ, in fixed periodic cells with one added atom of the guest. Many starts were proposed by a learned potential, and r²SCAN found every structure here, with a cutoff of 330 eV, coarse grids and a held total spin. Energies are single points at those structures, with a free spin and the program's search for lower electronic states, in r²SCAN, r²SCAN+rVV10 and PBEsol at 570 eV, and in HSE06 and DD-PBE0 at 510 eV. (The cutoffs are smooth, and the program's warnings quote their upper ends, 10% higher.) Another method may prefer another site, spin or path than r²SCAN's. DD-PBE0 is PBE0 with 1/ε∞ of exact exchange, here 0.26. A full shell with a wide gap was tested for a magnetic state only in r²SCAN. There is no spin–orbit coupling, and no thermal or zero-point term. A cell's highest filled and lowest empty Kohn–Sham levels are given where they lie at the guest, shifted for its images, which can put them outside the gap.", "cells": "The film is modelled by 6 periodic cells, with no surface, which were chosen from 8 for a low energy and a wide gap. First the learned potential PET-MAD-S 1.6 quenched them from the melt at a median rate of about 60 K/ps, with springs to keep hot anions from pairing. r²SCAN, in an earlier build of our DFT code, then aged each by keeping whichever of over 100 local disturbances lowered it, and r²SCAN+rVV10 relaxed it to zero stress. This record uses 2 of them.", "check_against_measurements": "We found no measured energy of solution or charge level to check these against. Ten ions' bonds in silica, two silicate glasses and As₂Se₃ were a mean of 3.7% from those in X-ray absorption, and mostly too long, which missed our mark of 3%. The measured ions have compensating charges nearby, which these lack, and six are in a glass of another composition.", "known_errors": "Cells scatter by a median 0.14 eV, and in 10 trials another seed's first search moved the stablest energy by a mean of 0.15 eV (each about 6% of a typical one), and at worst by 0.65 eV. In cells four times as large, 9 energies at charge +1 moved by a mean of 0.02 eV (about 1%), 16 at +2 by 0.10 eV (2%), and 10 at higher charges by 0.25 eV (5%), and at worst by 0.53 eV. About a tenth of charged sites have a potential that is centred away from the guest, and can be further off. VASP's r²SCAN, at the same structures, differed from 21 energies of solution by a mean of 0.04 eV (1.5%). A search twice as hard found a site over 0.1 eV lower for 16 of 81 charges, and ended that much higher for 3. Real films have rarer and deeper sites, and other defects, than a few small cells do, and their density may differ.", "film_alone": {"atoms_in_a_cell": {"Al": 20, "O": 70, "Zr": 20}, "density_g_per_cm3": 4.74, "r²SCAN_permittivity_at_Γ_as_a_median_of_three_cells": {"static": 15.85, "optical": 3.91}, "gap_at_Γ_eV": {"r²SCAN": 4.27, "r²SCAN+rVV10": 4.26, "PBEsol": 3.74, "HSE06": 5.4, "DD-PBE0": 6.26}}, "definitions": "An energy of solution is that of moving one atom from its own crystal (bcc Na, relaxed in each semilocal method on a dense mesh), or from the vacuum, to the lowest site found in a cell. Any electrons go to or from the middle of that method's gap. A real contact sets another Fermi level, and each eV higher adds the charge × 1 eV, so a negative energy needn't mean that the metal dissolves. A charge is the whole cell's, and needn't be the guest's oxidation state. Its images are corrected by Kumagai and Oba's scheme. Charges from 0 to +1 were tried. A learned potential relaxed over 100 starts in a cell, in its voids and its bonds, and at each charge r²SCAN relaxed the lowest few and some others. The guest replaces no atom, so a slow reaction with the film could end lower. A charge has values only if r²SCAN leaves no loose electron, hole or spin in the film in at least half of the cells, though the film's own bonds may take up or give a pair of electrons. A level under 0 or over the gap lies in a band. Two of the film's atoms count as bonded up to 0.33 Å over their covalent radii's sum, unless both are Si, Ge, B or P and they share two or more N, O or C neighbours. A bond is listed as broken or made only if their distance also changes by over 0.5 Å, and a metal's contacts with metals, Si or Ge aren't listed.", "stablest_charge_at_mid-gap": {"r²SCAN": "+1", "r²SCAN+rVV10": "+1", "PBEsol": "+1", "HSE06": "+1", "DD-PBE0": "+1"}, "its_mean_energy_of_solution_eV": {"from_its_crystal": {"r²SCAN": -1.38, "r²SCAN+rVV10": -1.51, "PBEsol": -1.25}, "from_the_free_atom": {"r²SCAN": -2.46, "r²SCAN+rVV10": -2.64, "PBEsol": -2.4, "HSE06": -2.47, "DD-PBE0": -2.51}}, "references'_moments_μB": {"the_free_atom": 1.0}, "methods_agree_on": {"the_sign_from_its_crystal": true, "the_sign_from_the_free_atom": true}, "by_charge": {"+1": {"mean_from_its_crystal_eV": {"r²SCAN": -1.38, "r²SCAN+rVV10": -1.51, "PBEsol": -1.25}, "mean_from_the_free_atom_eV": {"r²SCAN": -2.46, "r²SCAN+rVV10": -2.64, "PBEsol": -2.4, "HSE06": -2.47, "DD-PBE0": -2.51}, "r²SCAN_lowest_sites": {"cell 1": {"from_its_crystal_eV": -0.97, "charge_correction_in_that_eV": 0.1, "film's_bonds_changed": {"broken": {"Zr–O": 4}, "made": {"Al–O": 1, "Zr–O": 2}}, "neighbours_Å": "O 2.06, O 2.17, O 2.20, O 2.27, O 2.36, O 2.39, O 2.59, Al 2.64", "guest's_Bader_charge_e": 0.85, "cell's_moment_μB": 0, "atoms_within_3.6_Å_of_the_guest_xyz": "O 1.80 -0.80 -0.61; O -0.03 0.05 2.17; O 0.31 1.25 -1.79; O -1.35 1.80 0.26; O -0.42 -1.30 -1.92; O -2.01 -1.29 0.14; O 1.37 2.14 0.48; Al -2.60 0.44 0.05; Zr 2.40 1.27 -1.07; Al -0.89 0.29 -2.81; Zr -1.38 -1.62 2.10; O -2.49 0.26 1.93; Zr -1.10 1.96 2.29; Al 1.44 -0.52 2.86; O -2.66 0.43 -1.80; Zr -0.15 3.09 -1.07; Zr -1.23 -2.90 -1.04; Zr 1.55 -1.74 -2.44; O -0.56 -3.29 0.90; O 2.22 -1.84 2.08"}, "cell 2": {"from_its_crystal_eV": -1.79, "charge_correction_in_that_eV": 0.09, "film's_bonds_changed": {"broken": {"Zr–O": 3}, "made": {"Al–O": 1, "Zr–O": 3}}, "neighbours_Å": "O 2.17, O 2.19, O 2.25, O 2.29, O 2.83", "guest's_Bader_charge_e": 0.87, "cell's_moment_μB": 0, "atoms_within_3.6_Å_of_the_guest_xyz": "O 1.20 -1.81 -0.04; O -1.11 1.37 1.29; O 0.31 1.95 -1.09; O -2.01 -1.04 -0.36; O -0.51 -1.16 2.53; Al -0.43 2.80 0.51; O -0.44 0.42 -2.97; O 2.23 -0.30 2.07; O 2.87 1.29 0.01; Al 2.74 -1.38 0.83; Zr 1.04 -2.16 -2.11; Zr -2.11 0.20 2.43; O 2.13 -0.45 -2.38; O 1.35 2.94 0.93; Al -3.37 0.06 -0.51; Al 2.01 2.73 -0.79; Al 1.25 1.03 -3.11"}}}}, "charges_with_no_value": {"0": "In r²SCAN an electron lies in the film, away from the guest, in most or all of the cells."}, "run_times": ["the guest's starting places, by geometry alone, 2 runs: 8 to 11 s each on 4 vCPUs (AMD EPYC, Intel Xeon).", "relaxations with a learned potential, and not DFT, 8 runs (111 atoms): 4 to 24 s each on one shared H100.", "relaxations at each charge, in r²SCAN at the searches' cutoff, in our DFT code, 2 runs (111 atoms): 330 to 756 s each on 8 vCPUs (AMD EPYC).", "single points in r²SCAN, then r²SCAN+rVV10, then PBEsol, with the search for lower states, in our DFT code, 4 runs (110 to 111 atoms): 90 to 319 s each on 8 vCPUs (AMD EPYC, Intel Xeon).", "single points in HSE06, then DD-PBE0, with the search for lower states, in our DFT code, 3 runs (110 to 111 atoms): 14 to 20 s each on one H200.", "single points in HSE06, then DD-PBE0, with the search for lower states, in our DFT code (111 atoms): 343 s on 16 vCPUs (AMD EPYC 9755).", "relaxations of the film with the guest taken out, in r²SCAN at the searches' cutoff, in our DFT code, 2 runs (110 atoms): 34 to 132 s each on 4 vCPUs (AMD EPYC, Intel Xeon).", "single points in r²SCAN, with the search for lower states, in our DFT code, 2 runs (110 atoms): 55 to 122 s each on 8 vCPUs (AMD EPYC).", "the free atom in r²SCAN, in our DFT code (1 atoms): 24 s on 8 vCPUs (AMD EPYC).", "the free atom in r²SCAN+rVV10, in our DFT code (1 atoms): 30 s on 8 vCPUs (AMD EPYC).", "the free atom in PBEsol, in our DFT code (1 atoms): 10 s on 8 vCPUs (AMD EPYC).", "the free atom in HSE06, in our DFT code (1 atoms): 23 s on 8 vCPUs (AMD EPYC).", "the free atom in DD-PBE0, in our DFT code (1 atoms): 44 s on 8 vCPUs (AMD EPYC).", "the guest's own crystal, relaxed in r²SCAN, in our DFT code (1 atoms): 10 s on 8 vCPUs (AMD EPYC).", "the guest's own crystal, relaxed in r²SCAN+rVV10, in our DFT code (1 atoms): 10 s on 8 vCPUs (AMD EPYC).", "the guest's own crystal, relaxed in PBEsol, in our DFT code (1 atoms): 8 s on 8 vCPUs (AMD EPYC)."]}